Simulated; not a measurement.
{"formula": "Sc(SH)S", "space_group": "Cmc2_1", "property": "relaxed structure and formation energy", "method": {"name": "r²SCAN+rVV10", "program": "dft", "known_error": "On layered crystals in our tests, it missed measured formation enthalpies by 0.08 eV per atom and volumes by 1.9% on average. Its competing phases and elements may have used any of our builds. Put on one zero, their energies agreed within 0.13 meV per atom in nine of ten, but about one magnetic run in fifty ended in another state."}, "notes": ["A learned potential took the relaxation's first steps, and DFT finished it. No distortion of lower symmetry was looked for, except any that an order of spins or orbitals brings, so the crystal may be unstable against one.", "The hull is built from a list of measured and predicted phases of these elements, in the same method. Most of those were relaxed by a learned potential and then loosely by DFT, which in a few left the potential's cell as it was.", "In our tests the cohesive energies of 22 transition metals missed by 0.4 eV per atom on average, and a compound carries its elements' errors in proportion.", "The formation energy leaves out zero-point energy, which matters with so much hydrogen.", "A label such as S1 counts that element's sites, in the structure's order.", "Our list of phases has no other structure of this formula, so none was compared.", "The gap in r²SCAN+rVV10 is typically 20 to 30% too narrow, by our tests."], "values": {"formation_energy_eV_per_atom": -1.42, "energy_above_hull_meV_per_atom": 29, "cohesive_energy_eV_per_atom": 4.6, "band_gap_eV": 1.6, "gap_is_direct": false, "least_direct_gap_eV": 2.12, "density_g_per_cm3": 2.31, "volume_Å3_per_atom": 19.76, "magnetic_order": "none", "dimensions_of_bonding": 2, "is_polar": true, "nearest_neighbours_Å": {"H–S": 1.35, "Sc–S": 2.54}, "neighbours": {"Sc": "6 S at 2.54 to 2.61 Å [ScS₆ octahedron, angles 87 to 96°]", "H": "1 S at 1.35 Å, facing 1 S at 2.63 Å (S–H···S 138°)", "S1": "4 Sc (1 at 2.54, 1 at 2.55 and 2 at 2.61 Å)", "S2": "1 H at 1.35 Å and 2 Sc at 2.58 Å (Sc–S–Sc 93°)"}, "shortest_distances_of_other_pairs_Å": {"Sc–Sc": 3.74}, "lowest_mixture_of_other_formulas": [{"formula": "Sc2S3", "space_group": "Fddd", "share_of_atoms": 0.625, "formation_energy_eV_per_atom": -2.215, "structure_is_from": "the Materials Project"}, {"formula": "H2S", "space_group": "Pbcm", "share_of_atoms": 0.375, "formation_energy_eV_per_atom": -0.175, "structure_is_from": "the Materials Project"}], "energy_above_that_mixture_meV_per_atom": 29}, "structure": {"cell": {"a": 3.745, "b": 16.595, "c": 5.087}, "sites": [["Sc", "4a", 0, 0.1898, 0], ["H", "4a", 0, 0.4443, 0.2763], ["S", "4a", 0, 0.2002, 0.5011], ["S", "4a", 0, 0.4171, 0.5266]], "relaxed_in": "r²SCAN+rVV10", "before_relaxation": {"source": "a calculated one, made by putting other elements into a structure from the Materials Project or the Crystallography Open Database and relaxing it with the learned potential PET-OMat", "space_group": "Cmc2_1", "cell": {"a": 3.771, "b": 17.521, "c": 5.104}, "sites": [["Sc", "4a", 0, 0.192, 0], ["H", "4a", 0, 0.4344, 0.2758], ["S", "4a", 0, 0.2037, 0.5001], ["S", "4a", 0, 0.4105, 0.5281]]}}, "notes_on_the_results": {"notes": ["Through its 6 S, Sc shares edges with 6 Sc, and corners with 2 Sc (Sc–S–Sc 172°).", "The strongest bonds, judged by their lengths, form layers, and the shortest contact between those is H–S at 2.63 Å. Between atoms other than H it is S–S at 3.75 Å.", "The formation energy is relative to hcp Sc (ferromagnetic in r²SCAN+rVV10, unlike the real metal; the moments lower that metal by about 40 meV per Sc atom), H₂ molecules and orthorhombic S₈.", "No moments survive from a start with parallel spins.", "The band gap is indirect, from the zone-boundary point k = (0, 1, 0) to a point near k = (0.38, 1, 0). The least direct gap lies at the zone-boundary point k = (0, 1, 0). Here k is in the reciprocal axes of the conventional cell."]}, "run_times": {"relaxation_and_ground_state": ["r²SCAN+rVV10 single point (8 atoms, 60 k-points, spin-polarised): 10 s on 4 vCPUs (Intel Xeon).", "r²SCAN+rVV10 relaxation (8 atoms, 60 k-points, 10 steps): 19 s on 4 vCPUs (Intel Xeon).", "r²SCAN+rVV10 relaxation (8 atoms, 280 k-points, 3 steps): 5 s on 16 vCPUs (AMD EPYC).", "r²SCAN+rVV10 single point with band energies, 2 runs (8 atoms, 60 k-points): 7 s (bands at 10 k-points) and 10 s (bands at 83 k-points) on 4 vCPUs (Intel Xeon).", "Together these used 4.4 vCPU-minutes."]}}